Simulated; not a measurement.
{"formula": "Ga2AsP", "space_group": "P-4m2", "property": "point defect", "of": {"defect": "O on As's site"}, "method": {"name": "r²SCAN supercell at one k-point, searched from several starting structures in PBEsol, corrected for its size, and set against HSE06's band edges", "program": "VASP 6.6.1, with our DFT code for the band edges and the permittivity, and pydefect 0.10.1 for the correction", "known_error": "Twenty donors' levels were 0.15 eV from measured ones on average, but the seven deeper than 0.1 eV were 0.4 off and the worst 1.4; formation energies were 0.5 eV off for Schottky and Frenkel pairs, nearly all in halides, and a like calculation of neutral oxygen vacancies was 0.8 eV off."}, "notes": ["Charges from +1 to −1 were calculated, in a supercell of 48 atoms whose images lie 10.4 Å apart. There, at one mean-value k-point, away from Γ, VASP relaxed eight defect structures with PBEsol, and then, with r²SCAN, the best at each charge that the defect held. A relaxation stops, often at its first step in the second functional, once it is predicted to gain under 4 meV more in the first or 8 meV in the second, and that gain is counted. One that runs out of steps may have up to 50 meV left. The size correction (after Kumagai and Oba) uses a static permittivity of 12.3.", "O₂ is taken as no richer than at 1000 K and 1 bar, and all else is at 0 K.", "Only the nearest neighbours are listed, so longer bonds may be left out.", "The remaining notes are on the crystal's structure and ground state.", "The gap in r²SCAN is typically 20 to 30% too narrow, by our tests."], "caution": "Some of these results are doubtful; see the notes after them.", "values": {"host_band_gap_eV": 1.89, "stable_charges": [1, -1], "transition_levels": [{"charges": "+1/-1", "above_valence_band_eV": 0.9, "below_conduction_band_eV": 1.0}], "formation_energy_with_fermi_level_at_valence_band_top_eV": {"+1": 1.37, "0": 2.39, "-1": 3.16}, "formation_energy_with_fermi_level_in_mid_gap_eV": 2.21, "growth_for_these_energies": {"favours_the_defect": "most", "chemical_potentials_from_elements_at_0_K_eV": {"O": -3.54, "As": -0.91}, "in_equilibrium_with": ["the phases into which the crystal would decompose, in its place", "solid GaP from the Materials Project", "solid GaO from our own calculations"]}, "capture_of_a_carrier": {"charge_before": 0, "captures": "hole", "zero_phonon_line_eV": 1.02, "relaxation_energy_eV": 0.12, "mean_phonon_energy_meV": null, "huang_rhys_factor": null, "classical_barrier_to_nonradiative_capture_eV": null, "emission_peak_if_radiative_eV": 0.9, "emission_width_at_300_K_eV": 0.18}}, "structure": {"cell": {"a": 3.929, "c": 5.559}, "sites": [["Ga", "2g", 0, 0.5, 0.2585], ["As", "1a", 0, 0, 0], ["P", "1c", 0.5, 0.5, 0.5]], "relaxed_in": "r²SCAN", "starting_structure": "an ordered model of a disordered alloy, made by putting other elements into a structure from the Materials Project or the Crystallography Open Database and relaxing it with the learned potential PET-OMat"}, "ground_state": {"method": "r²SCAN", "program": "our DFT code", "energy_above_hull_meV_per_atom": 8, "magnetic_order": "none"}, "notes_on_the_results": {"notes": ["Aligned by the mean electrostatic potential, HSE06's valence-band top lies 0.20 eV below r²SCAN's, and its conduction-band bottom 0.14 eV above r²SCAN's, whose gap is 1.55 eV with the supercell's settings. Unless it is said below, a deep level stays put while those edges move, so its depth changes by that edge's shift.", "The level (+1/−1) takes more than one electron at once (negative U), and there the charge 0 lies 0.13 eV higher.", "At a charge of +1, it has 4 Ga at 2.16 to 2.20 Å, where As had 4 Ga at 2.43 Å. At a charge of −1, it has 3 Ga at 1.92 to 2.16 Å, where As had 4 Ga at 2.43 Å, and lies 0.8 Å off the site, and one Ga atom has moved 0.8 Å towards the defect's site.", "These energies put the crystal 8 meV per atom above its competing phases of other formulas, which is within the functional's error, so it is taken as level with them, which narrows the chemical potentials' range or fixes them.", "At a charge of 0 the defect can capture a hole from the valence-band top, which frees 1.02 eV. The atoms then move, by 1.0 amu^½ Å in mass-weighted distance, and give 0.12 eV to phonons, so the emission peaks at 0.90 eV. Of that relaxation, 0.04 eV is the correction for the cell's size, mostly for the ions' polarisation beyond it. The motion and its forces are only those within the cell. They relax too little within the cell for the phonons' energy to be told from noise, but by a classical estimate the band is 0.18 eV wide at half its height at 300 K. As it came, that energy is 32 meV, for a Huang–Rhys factor of 3.7, which is only for information. The two states' parabolas cross 1.7 eV up, which is the classical barrier to capture without light. Any error in HSE06's gap passes into these energies. This capture is at the level (+1/0), 1.02 eV above the valence-band top and 0.87 eV below the conduction-band bottom. That isn't among the levels above, since the state at a charge of 0 misses being stable by 0.13 eV where it comes nearest. In that state, with one unpaired electron and 42% of the atoms' spin on four Ga, it has 4 Ga at 2.12 to 2.20 Å, where As had 4 Ga at 2.43 Å. With so little relaxation the barrier can't be told from noise either. In our tests in GaN, this method's emission peaks were 0.15 to 0.9 eV too low.", "These further numbers aren't settled. At a charge of 0 the search for a trapped hole found one that is bound by 0.68 eV, but only 21% of it lies on its leading atom. The distortion that traps the hole costs 0.36 eV, so that its light would peak at 0.85 eV.", "Another form of this crystal is 4 meV per atom lower, so this one may be unstable to a distortion that this supercell can't hold."]}, "run_times": {"this_property": ["Our DFT code, r²SCAN single point (4 atoms, 96 k-points): 5 s on 4 vCPUs (AMD EPYC).", "Our DFT code, HSE06 single point with band energies (4 atoms, 108 k-points, bands at 1 k-point): 13 s on 16 vCPUs (AMD EPYC).", "Our DFT code, r²SCAN single point with band energies (4 atoms, 216 k-points, bands at 4 k-points): 7 s on 4 vCPUs (AMD EPYC).", "Our DFT code, r²SCAN DFPT Γ-point phonons, permittivity and Born charges with their ground state (4 atoms, 245 k-points, 1,183-point k-mesh for the density and further k-points of its own for the field's response): 41 s on 4 vCPUs (AMD EPYC).", "pydefect, finite-size charge corrections, 12 runs: 2 to 3 s each on 4 vCPUs (AMD EPYC), summing to 26 s.", "Its runs, timed or not, include those on the perfect crystal, and any on an element, but not those behind its hull of competing phases."]}}